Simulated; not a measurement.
{"series": "Core levels of the products of the adsorption of WCl6 on monoclinic HfO₂(-111)", "what_changes": "how the surface is ended", "about": "These values are gathered from the members' own records, and the series may have further members that aren't given here. A pair of members is compared in the methods that have both. The methods disagree on it if two put it in opposite orders, each by more than any stated margin, and it's otherwise too close to tell if one is within that margin. Signs are counted likewise. A percentage is null where the mean size is within the margin. Agreement between methods doesn't show that they're right.", "quantities": [{"quantity": "W 4f7/2 binding energy from the clean face's vacuum level, in eV", "methods_and_checks": ["Plane-wave PAW DFT in VASP 6.6.1, as the difference of total energies with and without a core hole, corrected on a surface for the hole's periodic images. Each functional takes the same structure, which r²SCAN+rVV10 in our DFT code relaxed, mostly from a learned potential's proposal. Each element's binding energies are tied to one measured line, so the functionals' agreement on their size shows little, and it's their changes between members that test them. The runs have a frozen core, and on our test molecules r²SCAN's 2p shifts of Al, Si, P and S were on average 6 to 7% larger than all-electron PySCF's, by up to 0.6 eV, and some metals' were off by as large a share or more. A small shift whose initial- and final-state parts nearly cancel can be off by a larger one. A member with unlike atoms of an element gives the sort that its note names. Unless the quantity names an element, that atom can be of another element from one member to the next, as the one that binds comes first. Outside metals each face has its own zero, its vacuum level, so a change of binding energy between faces includes that of their potentials, and spectra wouldn't show it as it stands. Members can differ in their site and coverage, and their own records have the known errors."], "members": [{"member": "bare monoclinic HfO₂(-111)", "note": "4f7/2 of W in Cl5W, bonded to 5 Cl, and to O of the surface; its own record has a doubt; its sort is unchecked against measurements. Its energy was slow to settle, probably as electrons drifted into a level that the hole pulls down, so every functional's value may include some or all of that transfer.", "r²SCAN": 41.07, "HSE06": 41.57, "PBEsol": 40.58}, {"member": "hydroxylated monoclinic HfO₂(-111), with 2.3 terminal OH and 2.3 bridging OH per nm²", "note": "4f7/2 of W in Cl5W, bonded to 5 Cl, and to O of the surface; its own record has a doubt; its sort is unchecked against measurements. Its energy was slow to settle, probably as electrons drifted into a level that the hole pulls down, so every functional's value may include some or all of that transfer.", "r²SCAN": 41.03, "HSE06": 41.55, "PBEsol": 40.54}], "agreement": {"margin": 0.1, "all methods": {"on_each_member's_sign": {"agree": 2, "disagree": 0}, "on_each_pair's_order": {"agree": 0, "disagree": 0, "too_close_to_tell": 1}}, "HSE06 against r²SCAN": {"on_each_member's_sign": {"agree": 2, "disagree": 0}, "on_each_pair's_order": {"agree": 0, "disagree": 0, "too_close_to_tell": 1}, "mean_difference": 0.51, "mean_absolute_difference_as_percent_of_the_mean_size": 1.2, "mean_absolute_difference_in_changes_between_members_as_percent_of_their_mean_size": null}, "PBEsol against r²SCAN": {"on_each_member's_sign": {"agree": 2, "disagree": 0}, "on_each_pair's_order": {"agree": 0, "disagree": 0, "too_close_to_tell": 1}, "mean_difference": -0.49, "mean_absolute_difference_as_percent_of_the_mean_size": 1.2, "mean_absolute_difference_in_changes_between_members_as_percent_of_their_mean_size": null}}}, {"quantity": "shift from free WCl6's W bonded to 6 Cl, in eV", "methods_and_checks": ["Plane-wave PAW DFT in VASP 6.6.1, as the difference of total energies with and without a core hole, corrected on a surface for the hole's periodic images. Each functional takes the same structure, which r²SCAN+rVV10 in our DFT code relaxed, mostly from a learned potential's proposal. Each element's binding energies are tied to one measured line, so the functionals' agreement on their size shows little, and it's their changes between members that test them. The runs have a frozen core, and on our test molecules r²SCAN's 2p shifts of Al, Si, P and S were on average 6 to 7% larger than all-electron PySCF's, by up to 0.6 eV, and some metals' were off by as large a share or more. A small shift whose initial- and final-state parts nearly cancel can be off by a larger one. A member with unlike atoms of an element gives the sort that its note names. Unless the quantity names an element, that atom can be of another element from one member to the next, as the one that binds comes first. Outside metals each face has its own zero, its vacuum level, so a change of binding energy between faces includes that of their potentials, and spectra wouldn't show it as it stands. Members can differ in their site and coverage, and their own records have the known errors."], "members": [{"member": "bare monoclinic HfO₂(-111)", "note": "4f7/2 of W in Cl5W, bonded to 5 Cl, and to O of the surface; counted from free WCl6's W bonded to 6 Cl; its own record has a doubt; its sort is unchecked against measurements. Its energy was slow to settle, probably as electrons drifted into a level that the hole pulls down, so every functional's value may include some or all of that transfer.", "r²SCAN": -2.1, "HSE06": -1.98, "PBEsol": -2.04}, {"member": "hydroxylated monoclinic HfO₂(-111), with 2.3 terminal OH and 2.3 bridging OH per nm²", "note": "4f7/2 of W in Cl5W, bonded to 5 Cl, and to O of the surface; counted from free WCl6's W bonded to 6 Cl; its own record has a doubt; its sort is unchecked against measurements. Its energy was slow to settle, probably as electrons drifted into a level that the hole pulls down, so every functional's value may include some or all of that transfer.", "r²SCAN": -2.13, "HSE06": -2.0, "PBEsol": -2.09}], "agreement": {"margin": 0.1, "all methods": {"on_each_member's_sign": {"agree": 2, "disagree": 0}, "on_each_pair's_order": {"agree": 0, "disagree": 0, "too_close_to_tell": 1}}, "HSE06 against r²SCAN": {"on_each_member's_sign": {"agree": 2, "disagree": 0}, "on_each_pair's_order": {"agree": 0, "disagree": 0, "too_close_to_tell": 1}, "mean_difference": 0.125, "mean_absolute_difference_as_percent_of_the_mean_size": 5.9, "mean_absolute_difference_in_changes_between_members_as_percent_of_their_mean_size": null}, "PBEsol against r²SCAN": {"on_each_member's_sign": {"agree": 2, "disagree": 0}, "on_each_pair's_order": {"agree": 0, "disagree": 0, "too_close_to_tell": 1}, "mean_difference": 0.05, "mean_absolute_difference_as_percent_of_the_mean_size": 2.4, "mean_absolute_difference_in_changes_between_members_as_percent_of_their_mean_size": null}}}, {"quantity": "Cl 2p3/2 binding energy from the clean face's vacuum level, in eV", "methods_and_checks": ["Plane-wave PAW DFT in VASP 6.6.1, as the difference of total energies with and without a core hole, corrected on a surface for the hole's periodic images. Each functional takes the same structure, which r²SCAN+rVV10 in our DFT code relaxed, mostly from a learned potential's proposal. Each element's binding energies are tied to one measured line, so the functionals' agreement on their size shows little, and it's their changes between members that test them. The runs have a frozen core, and on our test molecules r²SCAN's 2p shifts of Al, Si, P and S were on average 6 to 7% larger than all-electron PySCF's, by up to 0.6 eV, and some metals' were off by as large a share or more. A small shift whose initial- and final-state parts nearly cancel can be off by a larger one. A member with unlike atoms of an element gives the sort that its note names. Unless the quantity names an element, that atom can be of another element from one member to the next, as the one that binds comes first. Outside metals each face has its own zero, its vacuum level, so a change of binding energy between faces includes that of their potentials, and spectra wouldn't show it as it stands. Members can differ in their site and coverage, and their own records have the known errors."], "members": [{"member": "bare monoclinic HfO₂(-111)", "note": "2p3/2 of Cl, bonded to 2 Hf of the surface; its sort is unchecked against measurements", "r²SCAN": 203.76, "HSE06": 203.78, "PBEsol": 203.81}, {"member": "hydroxylated monoclinic HfO₂(-111), with 2.3 terminal OH and 2.3 bridging OH per nm²", "note": "2p3/2 of Cl, bonded to Hf of the surface; its sort is unchecked against measurements", "r²SCAN": 202.74, "HSE06": 202.73, "PBEsol": 202.82}], "agreement": {"margin": 0.1, "all methods": {"on_each_member's_sign": {"agree": 2, "disagree": 0}, "on_each_pair's_order": {"agree": 1, "disagree": 0}}, "HSE06 against r²SCAN": {"on_each_member's_sign": {"agree": 2, "disagree": 0}, "on_each_pair's_order": {"agree": 1, "disagree": 0}, "mean_difference": 0.005, "mean_absolute_difference_as_percent_of_the_mean_size": 0.0, "mean_absolute_difference_in_changes_between_members_as_percent_of_their_mean_size": 2.9}, "PBEsol against r²SCAN": {"on_each_member's_sign": {"agree": 2, "disagree": 0}, "on_each_pair's_order": {"agree": 1, "disagree": 0}, "mean_difference": 0.065, "mean_absolute_difference_as_percent_of_the_mean_size": 0.0, "mean_absolute_difference_in_changes_between_members_as_percent_of_their_mean_size": 2.9}}}, {"quantity": "shift from free WCl6's Cl bonded to W, in eV", "methods_and_checks": ["Plane-wave PAW DFT in VASP 6.6.1, as the difference of total energies with and without a core hole, corrected on a surface for the hole's periodic images. Each functional takes the same structure, which r²SCAN+rVV10 in our DFT code relaxed, mostly from a learned potential's proposal. Each element's binding energies are tied to one measured line, so the functionals' agreement on their size shows little, and it's their changes between members that test them. The runs have a frozen core, and on our test molecules r²SCAN's 2p shifts of Al, Si, P and S were on average 6 to 7% larger than all-electron PySCF's, by up to 0.6 eV, and some metals' were off by as large a share or more. A small shift whose initial- and final-state parts nearly cancel can be off by a larger one. A member with unlike atoms of an element gives the sort that its note names. Unless the quantity names an element, that atom can be of another element from one member to the next, as the one that binds comes first. Outside metals each face has its own zero, its vacuum level, so a change of binding energy between faces includes that of their potentials, and spectra wouldn't show it as it stands. Members can differ in their site and coverage, and their own records have the known errors."], "members": [{"member": "bare monoclinic HfO₂(-111)", "note": "2p3/2 of Cl, bonded to 2 Hf of the surface; counted from free WCl6's Cl bonded to W; its sort is unchecked against measurements", "r²SCAN": -1.93, "HSE06": -1.95, "PBEsol": -1.88}, {"member": "hydroxylated monoclinic HfO₂(-111), with 2.3 terminal OH and 2.3 bridging OH per nm²", "note": "2p3/2 of Cl, bonded to Hf of the surface; counted from free WCl6's Cl bonded to W; its sort is unchecked against measurements", "r²SCAN": -2.95, "HSE06": -3.0, "PBEsol": -2.87}], "agreement": {"margin": 0.1, "all methods": {"on_each_member's_sign": {"agree": 2, "disagree": 0}, "on_each_pair's_order": {"agree": 1, "disagree": 0}}, "HSE06 against r²SCAN": {"on_each_member's_sign": {"agree": 2, "disagree": 0}, "on_each_pair's_order": {"agree": 1, "disagree": 0}, "mean_difference": -0.035, "mean_absolute_difference_as_percent_of_the_mean_size": 1.4, "mean_absolute_difference_in_changes_between_members_as_percent_of_their_mean_size": 2.9}, "PBEsol against r²SCAN": {"on_each_member's_sign": {"agree": 2, "disagree": 0}, "on_each_pair's_order": {"agree": 1, "disagree": 0}, "mean_difference": 0.065, "mean_absolute_difference_as_percent_of_the_mean_size": 2.7, "mean_absolute_difference_in_changes_between_members_as_percent_of_their_mean_size": 2.9}}}, {"quantity": "shift from the substrate's own line, of a surface atom that the species has changed, in eV", "methods_and_checks": ["Plane-wave PAW DFT in VASP 6.6.1, as the difference of total energies with and without a core hole, corrected on a surface for the hole's periodic images. Each functional takes the same structure, which r²SCAN+rVV10 in our DFT code relaxed, mostly from a learned potential's proposal. Each element's binding energies are tied to one measured line, so the functionals' agreement on their size shows little, and it's their changes between members that test them. The runs have a frozen core, and on our test molecules r²SCAN's 2p shifts of Al, Si, P and S were on average 6 to 7% larger than all-electron PySCF's, by up to 0.6 eV, and some metals' were off by as large a share or more. A small shift whose initial- and final-state parts nearly cancel can be off by a larger one. A member with unlike atoms of an element gives the sort that its note names. Unless the quantity names an element, that atom can be of another element from one member to the next, as the one that binds comes first. Outside metals each face has its own zero, its vacuum level, so a change of binding energy between faces includes that of their potentials, and spectra wouldn't show it as it stands. Members can differ in their site and coverage, and their own records have the known errors."], "members": [{"member": "bare monoclinic HfO₂(-111)", "note": "4f7/2 of surface Hf bonded to 6 O, and to Cl of the species; its sort is unchecked against measurements", "r²SCAN": -0.03, "HSE06": -0.02, "PBEsol": -0.06}, {"member": "hydroxylated monoclinic HfO₂(-111), with 2.3 terminal OH and 2.3 bridging OH per nm²", "note": "4f7/2 of surface Hf bonded to 6 O, and to Cl of the species; its sort is unchecked against measurements", "r²SCAN": 0.07, "HSE06": 0.07, "PBEsol": 0.05}], "agreement": {"margin": 0.1, "all methods": {"on_each_member's_sign": {"agree": 0, "disagree": 0, "too_close_to_tell": 2}, "on_each_pair's_order": {"agree": 0, "disagree": 0, "too_close_to_tell": 1}}, "HSE06 against r²SCAN": {"on_each_member's_sign": {"agree": 0, "disagree": 0, "too_close_to_tell": 2}, "on_each_pair's_order": {"agree": 0, "disagree": 0, "too_close_to_tell": 1}, "mean_difference": 0.005, "mean_absolute_difference_as_percent_of_the_mean_size": null, "mean_absolute_difference_in_changes_between_members_as_percent_of_their_mean_size": null}, "PBEsol against r²SCAN": {"on_each_member's_sign": {"agree": 0, "disagree": 0, "too_close_to_tell": 2}, "on_each_pair's_order": {"agree": 0, "disagree": 0, "too_close_to_tell": 1}, "mean_difference": -0.025, "mean_absolute_difference_as_percent_of_the_mean_size": null, "mean_absolute_difference_in_changes_between_members_as_percent_of_their_mean_size": null}}}]}